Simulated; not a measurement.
{"formula": "Sr(OH)2", "space_group": "Pnma", "property": "relaxed structure and ground state", "method": {"name": "r²SCAN", "program": "dft", "in_general": "The crystal is relaxed with density functional theory in a plane-wave PAW code, using r²SCAN, a meta-GGA functional, with spin. DFT starts from a learned potential's guess (PET-MAD or PET-OMat) where that lies near the starting structure, and from the starting structure too where the guess goes far. A few collinear magnetic orders are tried wherever a moment survives, and the relaxation keeps the starting symmetry unless such an order lowers it. All this is at 0 K, for perfectly ordered crystals, without zero-point energy, spin–orbit coupling, a Hubbard U or long-range dispersion forces."}, "structure": {"cell": {"a": 9.833, "b": 3.915, "c": 6.041}, "sites": [["Sr", "4c", 0.1602, 0.25, 0.102], ["O", "4c", 0.3737, 0.25, 0.8706], ["O", "4c", 0.3939, 0.25, 0.3473], ["H", "4c", 0.4093, 0.25, 0.1885], ["H", "4c", 0.4717, 0.25, 0.8718]], "relaxed_in": "r²SCAN", "starting_structure": "a calculated one from the Materials Project", "before_relaxation": {"space_group": "Pnma", "cell": {"a": 9.838, "b": 3.913, "c": 6.011}, "sites": [["Sr", "4c", 0.1595, 0.25, 0.1024], ["O", "4c", 0.3752, 0.25, 0.8731], ["O", "4c", 0.3937, 0.25, 0.3457], ["H", "4c", 0.4079, 0.25, 0.1849], ["H", "4c", 0.4735, 0.25, 0.8713]]}}, "values": {"volume_Å3_per_atom": 11.63, "density_g_per_cm3": 3.47, "formation_energy_eV_per_atom": -1.973, "cohesive_energy_eV_per_atom": 4.4, "band_gap_eV": 4.78, "least_direct_gap_eV": 4.94, "magnetic_order": "none"}, "notes_on_the_results": {"notes": ["Relaxed Sr(OH)₂: space group Pnma, 20 atoms in the primitive cell, 11.63 Å³ per atom, 3.47 g/cm³", "Neighbours: Sr has 7 O at 2.52 to 2.73 Å. O1 has 1 H at 0.96 Å and 3 Sr (1 at 2.52 and 2 at 2.56 Å). O2 has 1 H at 0.97 Å and 4 Sr (2 at 2.55, 1 at 2.64 and 1 at 2.73 Å). H1 has 1 O at 0.97 Å, and faces 1 O at 1.95 Å (O–H···O 161°). H2 has 1 O at 0.96 Å, and faces 2 O at 2.71 Å (O–H···O 119°). The shortest Sr–Sr distance is 3.91 Å.", "Formation energy: −1.973 eV per atom, from fcc Sr (space group Fm-3m, ferromagnetic in r²SCAN, unlike the real metal; the moments lower it by about 8 meV per atom), O₂ molecules and H₂ molecules.", "Magnetism: no moments survive from a start with parallel spins.", "Band gap (r²SCAN): 4.78 eV, indirect, from the zone-boundary point k = (0, 0, 0.5) to Γ. The least direct gap is 4.94 eV, at Γ. Here k is in the reciprocal axes of the conventional cell."]}, "run_times": {"this_calculation": ["r²SCAN single point, 2 runs (20 atoms): 12 s (40 k-points, spin-polarised) and 22 s (168 k-points) on 4 vCPUs.", "r²SCAN relaxation (20 atoms, 40 k-points, 6 steps): 13 s on 4 vCPUs (AMD EPYC).", "r²SCAN single point with band energies (20 atoms, 40 k-points, bands at 78 k-points): 6 s on 16 vCPUs (AMD EPYC).", "r²SCAN single point with band energies, 2 runs (20 atoms, 40 k-points): 10 s (bands at 7 k-points) and 15 s (bands at 15 k-points) on 4 vCPUs (Intel Xeon).", "Together these used 6.4 vCPU-minutes."]}}